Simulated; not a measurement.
{"formula": "CaSbF5", "space_group": "C2/c", "property": "spin–orbit splittings at the band edges", "method": {"name": "r²SCAN with spin–orbit coupling", "program": "dft", "known_error": "In our tests on 11 semiconductors with no atom heavier than tellurium, r²SCAN's split-off energies were typically 5% under the measured ones (in Carrier and Wei, arXiv:cond-mat/0403409), while its gaps are usually too narrow, and its spin splittings have had only one test against measurement (Sakano et al., arXiv:1205.3005)."}, "notes": ["The bands, and so the gap, were made self-consistent with spin–orbit coupling, with no atom moved.", "The crystal has an inversion, which with time reversal keeps every level twofold, so no band's spins are split.", "Coordinates of k are in the reciprocal axes of the conventional cell.", "The remaining notes are on the crystal's structure and ground state.", "The gap of a halide in r²SCAN is typically 25 to 35% too narrow, by our tests."], "structure": {"cell": {"a": 9.559, "b": 7.002, "c": 8.188, "beta": 114.83}, "sites": [["Ca", "4e", 0, 0.4687, 0.25], ["Sb", "4a", 0, 0, 0], ["F", "4e", 0, 0.1317, 0.25], ["F", "8f", 0.0108, 0.3111, 0.9615], ["F", "8f", 0.2454, 0.0269, 0.6304]], "relaxed_in": "r²SCAN", "starting_structure": "a calculated one from the Materials Project"}, "values": {"r²SCAN_gap_without_the_coupling_eV": 3.19, "r²SCAN_gap_with_the_coupling_eV": 3.13, "valence_top_at": "near k = (0, 0.5, 0)", "conduction_bottom_at": "near k = (0, 0.5, 0)", "valence_spin_splitting_meV": 0, "valence_spin_splitting_coefficient_α_eV_Å": 0, "conduction_spin_splitting_meV": 0, "conduction_spin_splitting_coefficient_α_eV_Å": 0}, "ground_state": {"method": "r²SCAN", "program": "dft", "energy_above_hull_meV_per_atom": 164, "magnetic_order": "none"}, "notes_on_the_results": {"notes": ["Without the coupling, neither edge is a threefold level that lies clear of the other bands, so no split-off energy is given.", "The remaining notes are on the crystal's structure and ground state.", "Another structure of this formula, one from the Materials Project in space group Cmcm, lies 153 meV per atom below the crystal."]}, "run_times": {"this_property": ["r²SCAN+SOC single point with band energies (14 atoms, 45 k-points, with a search for the band edges over many further k-points): 31 s on 16 vCPUs (Intel Xeon)."]}}